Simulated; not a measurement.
{"formula": "La5YN4", "space_group": "C2/m", "property": "orbital make-up of the electronic states", "method": {"name": "r²SCAN, with Löwdin's projections of the states", "program": "our DFT code", "known_error": "In our tests on 61 crystals, our DFT code and VASP agreed within 0.05 eV on a centre and 1 point on a share nine times in ten, but another choice of orbitals often changes a share by 10 to 60% of itself, and typically moves a centre by 0.1 eV, or by 0.3 for an early metal's d and 0.7 for a metal's p."}, "notes": ["Our DFT code projects the states on free atoms' orbitals, made orthogonal by Löwdin's method, and our own script averages over energy, so counts and shares are approximate."], "caution": "The crystal's structure or ground state is in some doubt; see the notes after the results.", "values": {"filled_shells": null, "shares_at_the_fermi_level_percent": null}, "structure": {"cell": {"a": 16.111, "b": 3.639, "c": 7.586, "beta": 102.3}, "sites": [["La", "2a", 0, 0, 0], ["La", "4i", 0.338, 0, 0.6533], ["La", "4i", 0.3457, 0, 0.2001], ["Y", "2c", 0, 0, 0.5], ["N", "4i", 0.1573, 0, 0.5747], ["N", "4i", 0.5001, 0, 0.2692]], "relaxed_in": "r²SCAN", "starting_structure": "a calculated one from the Alexandria database"}, "ground_state": {"method": "r²SCAN", "program": "our DFT code", "energy_above_hull_meV_per_atom": 65, "magnetic_order": "ferromagnetic", "kind_of_order_is_decided_in_this_method": false}, "notes_on_the_results": {"notes": ["A run for this analysis departs from the ground state's: a moment differs by 0.24 μB. So one of the two isn't converged, or they are in different states. For that reason its figures, which follow, don't count as the crystal's values. Filled states per atom, of the shells that this analysis covers, with their centre, and in brackets their mean energies around the 10% and the 90% mark: La 5d, 1.8 electrons at −2.07 eV (−3.79 to −0.24); La 4f, 0.2 electrons at −2.22 eV (−3.63 to −0.24); Y 4d, 1.4 electrons at −2.79 eV (−3.78 to −0.50); N 2p, 3.9 electrons at −3.08 eV (−3.88 to −2.42). Energies are from the Fermi level, and states are counted down to −12 eV. A shell may have gaps between its marks, and a little weight in a distant band can pull either one far out. The d shells of La and Y are wide enough to take in part of their neighbours' states, so their counts can be too high. The f shell of La is empty in the free atom, so what is counted in it is mixed in from other states, and depends much on the projection.", "A run for this analysis departs from the ground state's: a moment differs by 0.24 μB. So one of the two isn't converged, or they are in different states. For that reason its figures, which follow, don't count as the crystal's values. States at the Fermi level, per eV and per atom of each element: La 5d 0.597, La 4f 0.068, Y 4d 0.185 and N 2p 0.066. So the states there are 68% La 5d, 8% La 4f, 4% Y 4d, 6% N 2p and 14% in other orbitals. The d shells of La and Y are wide enough to take in part of their neighbours' states, so their shares can be too high. The f shell of La is empty in the free atom, so its share depends much on the projection. All the states, of both spins, per eV and atom: 0.437 at the Fermi level. Below it they average 0.553 over 0.3 eV and 0.398 over 1.5 eV, and above it 0.630 and 0.725. Within 1.5 eV of the Fermi level, and averaged over about 0.1 eV, that density is highest (0.93) at +0.75 eV. It is lowest (0.039) at the lower end of that range.", "The remaining notes are on the crystal's structure and ground state.", "The magnetic order is undecided, since no order with opposed spins was tried. DFT often gives a metal weak moments that the real one lacks, so this one's may not be real."]}, "run_times": {"this_property": ["Our DFT code, r²SCAN single point with density of states, 4 runs (10 atoms, 3,249-point k-mesh for the density of states, spin-polarised): from 3.3 min (500 k-points) to 7.0 min (1,800 k-points) on 16 vCPUs (AMD EPYC), summing to 19 min."]}}